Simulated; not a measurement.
{"formula": "Sr2Ge2Se5", "space_group": "P2_1/c", "property": "point defect", "of": {"defect": "I on Se's site", "site": ["Se", "4e", 0.3224, 0.5079, 0.286]}, "method": {"name": "r²SCAN+rVV10 supercell at one k-point, searched from several starting structures in PBEsol, corrected for its size, and set against HSE06's band edges", "program": "VASP 6.6.1, with our DFT code for the band edges and the permittivity, and pydefect 0.10.1 for the correction"}, "notes": ["Charges from +1 to −1 were calculated, in a supercell of 72 atoms whose images lie 12.1 Å apart. There, at one mean-value k-point, away from Γ, VASP relaxed twelve defect structures with PBEsol, and then, with r²SCAN+rVV10, the best at each charge that the defect held. A relaxation stops, often at its first step in the second functional, once it is predicted to gain under 4 meV more in the first or 8 meV in the second, and that gain is counted. One that runs out of steps may have up to 50 meV left. The size correction (after Kumagai and Oba) uses a static permittivity of 11.5 to 15.6 by axis. Of three sites it is on the one that is lowest at a charge of +1, by 0.40 and 0.51 eV in PBEsol. Its other charges were started only there, and on another site its levels may differ. Of the five sites that Se has, only three were calculated.", "Only the nearest neighbours are listed, so longer bonds may be left out.", "The remaining notes are on the crystal's structure and ground state.", "The gap in r²SCAN+rVV10 is typically 20 to 30% too narrow, by our tests."], "caution": "Some of these results are doubtful; see the notes after them.", "structure": {"cell": {"a": 8.451, "b": 12.29, "c": 12.094, "beta": 130.58}, "sites": [["Sr", "4e", 0.0142, 0.1625, 0.4685], ["Sr", "4e", 0.4597, 0.6971, 0.5211], ["Ge", "4e", 0.1589, 0.0507, 0.1638], ["Ge", "4e", 0.4861, 0.0195, 0.6879], ["Se", "4e", 0.0656, 0.2056, 0.2214], ["Se", "4e", 0.0996, 0.0887, 0.9406], ["Se", "4e", 0.253, 0.5575, 0.9575], ["Se", "4e", 0.3224, 0.5079, 0.286], ["Se", "4e", 0.4776, 0.7125, 0.7928]], "relaxed_in": "r²SCAN+rVV10", "starting_structure": "a calculated one from the Materials Project"}, "values": {"host_band_gap_eV": 2.15, "stable_charges": [1, -1], "further_charges_may_be_stable": true, "transition_levels": [{"charges": "+1/-1", "above_valence_band_eV": 1.98, "below_conduction_band_eV": 0.16}], "formation_energy_with_fermi_level_at_valence_band_top_eV": {"+1": -0.44, "-1": 3.53}, "formation_energy_with_fermi_level_in_mid_gap_eV": 0.64, "growth_for_these_energies": {"favours_the_defect": "most", "chemical_potentials_from_elements_at_0_K_eV": {"I": -1.06, "Se": -0.57}, "in_equilibrium_with": ["elemental Ge", "I₂ gas at 1000 K and 1 bar", "solid SrSe from the Materials Project"]}}, "ground_state": {"method": "r²SCAN+rVV10", "program": "our DFT code", "energy_above_hull_meV_per_atom": 0, "magnetic_order": "none"}, "notes_on_the_results": {"notes": ["Aligned by the mean electrostatic potential, HSE06's valence-band top lies 0.30 eV below r²SCAN+rVV10's, and its conduction-band bottom 0.21 eV above r²SCAN+rVV10's, whose gap is 1.63 eV with the supercell's settings. Unless it is said below, a deep level stays put while those edges move, so its depth changes by that edge's shift.", "The level (+1/−1) is where those two charges cross, but the charge 0 may be stable between them, since the search for a trapped electron found only one that has at most a quarter of its orbital on any one atom, and whose depth this method can't give. The charge of −1 may not be stable at all, since the state at a charge of 0 may lie lower.", "At a charge of +1, it has 4 Sr at 3.22 to 3.71 Å, 1 Ge at 3.37 Å and 6 Se at 3.59 to 3.80 Å, where Se had 1 Ge at 2.36 Å, 4 Sr at 3.10 to 3.59 Å and 6 Se at 3.61 to 3.84 Å, and one Ge atom has moved 1.0 Å away from the defect's site. At a charge of −1, it has 1 Ge at 2.93 Å, 3 Sr at 3.23 to 3.33 Å and 2 Se at 3.39 to 3.51 Å, where Se had 1 Ge at 2.36 Å and 3 Sr at 3.10 to 3.25 Å, and lies 0.6 Å off the site.", "These further numbers aren't settled. A state at a charge of 0 isn't counted, since a carrier might trap itself more deeply. If it is counted, then by r²SCAN+rVV10's own states, at +1, 0 and −1, (+1/0) lies 0.05 eV inside the conduction band. A carrier in a wide orbital is counted from its band edge there, and moves with it from r²SCAN to HSE06. The energy of an electron in a wide orbital depends on the cell. At its one k-point, the perfect crystal's lowest empty level lies 0.35 eV above the conduction-band bottom. At a charge of 0 the search for a trapped electron found one that is bound by 0.21 eV, but only 18% of it lies on its leading atom. The distortion that traps the electron costs 0.45 eV, so that its light would peak at 1.49 eV.", "I₂ is taken as no richer than at 1000 K and 1 bar, and all else is at 0 K. With the Fermi level less than 0.44 eV above the valence-band top its energy is below zero, so it would form until it had pushed the Fermi level back."], "on_the_method": {"known_error": "Twenty donors' levels were 0.15 eV from measured ones on average, but the seven deeper than 0.1 eV were 0.4 off and the worst 1.4; formation energies were 0.5 eV off for Schottky and Frenkel pairs, nearly all in halides, and a like calculation of neutral oxygen vacancies was 0.8 eV off."}}, "run_times": {"this_property": ["Our DFT code, r²SCAN single point (36 atoms, 12 k-points): 48 s on 4 vCPUs (AMD EPYC).", "Our DFT code, r²SCAN single point (36 atoms, 54 k-points): 38 s on 16 vCPUs (AMD EPYC).", "Our DFT code, r²SCAN single point with band energies, 3 runs (36 atoms, 12 k-points): from 33 s (bands at 29 k-points) to 57 s (bands at 54 k-points) on 16 vCPUs (AMD EPYC), summing to 2.0 min.", "Our DFT code, HSE06 single point with band energies (36 atoms, 8 k-points, bands at 2 k-points): 6.0 min on 32 vCPUs (AMD EPYC).", "Our DFT code, r²SCAN single point with band energies (36 atoms, 24 k-points, bands at 4 k-points): 19 s on 16 vCPUs (AMD EPYC).", "Our DFT code, r²SCAN DFPT Γ-point phonons, permittivity and Born charges with their ground state (36 atoms, 24 k-points, further k-points of its own for the field's response): 7.3 min on 16 vCPUs (AMD EPYC).", "pydefect, finite-size charge corrections, 28 runs: 2 to 5 s each on 4 vCPUs (AMD EPYC), summing to 86 s.", "Its runs, timed or not, include those on the perfect crystal, and any on an element, but not those behind its hull of competing phases."]}}